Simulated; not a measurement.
{"formula": "Ca2Al(SO4)2ClF2·4H2O", "space_group": "I4/m", "property": "Seebeck coefficient against doping and temperature", "of": {"carriers": "holes"}, "method": {"name": "Boltzmann equation at a constant relaxation time, on r²SCAN's bands with spin–orbit coupling", "program": "The DFT code and BoltzTraP2 26.3.1", "known_error": "In our only tests with gaps over 1 eV in r²SCAN, on three oxides and TiCoSb, whose gaps reach 2.2 eV, it fell short of all 14 measured coefficients, typically by a third."}, "notes": ["BoltzTraP2 interpolated the bands from 69 k-points that symmetry leaves distinct, and misses further points near the edges by about 1 meV.", "Each mass is that of one parabolic band with as many holes and the same conductivity or Seebeck coefficient.", "The values without an axis are for grains of all orientations side by side.", "While one sign of carrier conducts, the coefficient depends on how the relaxation time changes with energy, and not on its length. The second set of values has scattering in proportion to the density of states, which in doped crystals missed measurements by more, nearly always falling short, and sometimes had the wrong sign.", "Doping only moves the Fermi level in the static crystal's bands, which is crude at 10²¹ per cm³. Phonon drag and polarons are left out, and whether the crystal can be so doped or so heated isn't calculated.", "The remaining notes are on the crystal's structure and ground state.", "The gap in r²SCAN is typically 20 to 30% too narrow, by our tests."], "caution": "Some of these results are doubtful; see the notes after them.", "structure": {"cell": {"a": 6.842, "c": 13.266}, "sites": [["Ca", "4e", 0, 0, 0.2997], ["Al", "2a", 0, 0, 0], ["H", "16i", 0.1062, 0.3371, 0.0601], ["S", "4d", 0, 0.5, 0.25], ["Cl", "2b", 0, 0, 0.5], ["O", "8h", 0.0502, 0.2759, 0], ["O", "16i", 0.067, 0.6631, 0.3148], ["F", "4e", 0, 0, 0.1323]], "relaxed_in": "r²SCAN", "starting_structure": "a measured one from the Crystallography Open Database"}, "values": {"net_doping_per_cm3": [1e+18, 1e+19, 1e+20, 1e+21], "seebeck_coefficient_microvolt_per_K": {"300 K": [761, 562, 364, 167], "600 K": [807, 608, 410, 210], "900 K": [848, 650, 451, 254]}, "seebeck_coefficient_with_scattering_by_density_of_states_microvolt_per_K": {"300 K": [730, 532, 334, 145], "600 K": [798, 600, 402, 204], "900 K": [847, 648, 450, 254]}, "seebeck_coefficient_by_axis_microvolt_per_K": {"a": {"300 K": [760, 562, 364, 167], "600 K": [806, 607, 409, 208], "900 K": [843, 644, 446, 248]}, "c": {"300 K": [761, 563, 364, 165], "600 K": [811, 613, 414, 215], "900 K": [871, 673, 475, 280]}}, "conductivity_over_relaxation_time_1e18_per_ohm_m_s": {"300 K": [0.00073, 0.0073, 0.071, 0.6], "600 K": [0.00037, 0.0037, 0.037, 0.34], "900 K": [0.00027, 0.0027, 0.027, 0.26]}, "conductivity_over_relaxation_time_by_axis_1e18_per_ohm_m_s": {"a": {"300 K": [0.0009, 0.009, 0.088, 0.74], "600 K": [0.00046, 0.0046, 0.046, 0.42], "900 K": [0.00033, 0.0033, 0.033, 0.31]}, "c": {"300 K": [0.00038, 0.0038, 0.037, 0.32], "600 K": [0.0002, 0.002, 0.02, 0.18], "900 K": [0.00015, 0.0015, 0.015, 0.14]}}, "fermi_level_below_the_valence_band_top_eV": {"300 K": [-0.19, -0.13, -0.07, -0.01], "600 K": [-0.42, -0.31, -0.19, -0.06], "900 K": [-0.67, -0.49, -0.31, -0.12]}, "conductivity_mass_in_electron_masses": {"300 K": [39, 39, 40, 47], "600 K": [75, 75, 76, 84], "900 K": [100, 100, 100, 110]}, "seebeck_mass_in_electron_masses": {"300 K": [7.9, 7.9, 7.8, 7.1], "600 K": [5.7, 5.7, 5.6, 5.2], "900 K": [5.2, 5.2, 5.2, 5.0]}, "highest_power_factor_over_relaxation_time_1e10_W_per_m_K2_s": {"300 K": 1.7, "600 K": 1.5, "900 K": 1.6}, "doping_at_that_power_factor_per_cm3": {"300 K": 7e+20, "600 K": 1e+21, "900 K": 1e+21}, "seebeck_coefficient_at_that_power_factor_microvolt_per_K": {"300 K": 199, "600 K": 210, "900 K": 254}, "gap_of_these_bands_eV": 6.28}, "ground_state": {"method": "r²SCAN", "program": "dft", "energy_above_hull_meV_per_atom": 2, "magnetic_order": "none"}, "notes_on_the_results": {"notes": ["The holes are so heavy that they may hop rather than move in bands, which the calculation assumes.", "The bands have a gap of 6.28 eV, against a gap of 6.32 eV without spin–orbit coupling.", "Within 0.3 eV of their top, the valence bands have maxima at the zone-boundary point k = (0, 0, 1) (one valley) and at the zone-boundary point k = (0, 0, 1) (one valley, 0.06 eV lower). Here k is in the reciprocal axes of the conventional cell. Valleys with a barrier of under 15 meV between them count as one.", "The highest power factor is sought among the dopings of 10¹⁷ to 10²¹ per cm³ that give the coefficient the carriers' own sign, and leave the Fermi level within 0.5 eV of the gap. At 600 and 900 K it is still rising at one of those limits."]}, "run_times": {"this_property": ["r²SCAN+SOC single point with band energies, 3 runs (28 atoms, 32 k-points): from 19 s (bands at 21 k-points) to 31 s (bands at 56 k-points) on 16 vCPUs, summing to 71 s.", "BoltzTraP2, band interpolation and Boltzmann transport (28 atoms, 10 bands, 69 irreducible k-points): 4 s on 4 vCPUs (AMD EPYC).", "BoltzTraP2, band interpolation and search for valleys (28 atoms, 10 bands, 69 irreducible k-points): 2 s on 4 vCPUs (AMD EPYC).", "Together these used 19 vCPU-minutes."]}}